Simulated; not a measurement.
{"formula": "MnRhAs2", "space_group": "Pmn2_1", "property": "orbital make-up of the electronic states", "method": {"name": "r²SCAN, with Löwdin's projections of the states", "program": "our DFT code", "known_error": "In our tests on 61 crystals, our DFT code and VASP agreed within 0.05 eV on a centre and 1 point on a share nine times in ten, but another choice of orbitals often changes a share by 10 to 60% of itself, and typically moves a centre by 0.1 eV, or by 0.3 for an early metal's d and 0.7 for a metal's p."}, "notes": ["Our DFT code projects the states on free atoms' orbitals, made orthogonal by Löwdin's method, and our own script averages over energy, so counts and shares are approximate.", "A shell's centre is the mean energy of the middle 80% of its filled states, over all its element's atoms, and its marks are the means around their 10% and 90% points. Its count includes its share of the bonds, so a formally empty shell has one too.", "Energies are from the Fermi level, and states are counted down to −12 eV, or −17 for As 4s and As 4p. A shell may have gaps between its marks, so its centre is a mean and needn't be a level. Weight in a distant band can pull a mark far out, and the centre too.", "Densities of states are of both spins, and are converged to about 5%, except beside narrow peaks and in dips. Those at the Fermi level are averaged over about 0.1 eV, so beside a steep edge they take in its tail.", "The rest of the states lies in shells that aren't named, such as most elements' outer s, or in no orbital, as between the atoms. Most metals' empty p shells aren't projected on, so their neighbours' counts and shares take in part of that weight.", "The remaining notes are on the crystal's structure and ground state.", "r²SCAN can give a metal moments that are too large, or that the real one lacks, and can choose the wrong order."], "values": {"filled_shells": {"Mn 3d": {"electrons_per_atom": 5.6, "centre_eV": -3.33, "lower_mark_eV": -5.1, "upper_mark_eV": -1.3}, "Rh 4d": {"electrons_per_atom": 8.3, "centre_eV": -3.13, "lower_mark_eV": -5.5, "upper_mark_eV": -1.2}, "As 4s": {"electrons_per_atom": 1.7, "centre_eV": -11.79, "lower_mark_eV": -13.1, "upper_mark_eV": -6.7}, "As 4p": {"electrons_per_atom": 3.6, "centre_eV": -4.21, "lower_mark_eV": -6.4, "upper_mark_eV": -1.2}}, "states_at_the_fermi_level_per_eV_per_atom": 0.38, "mean_states_per_eV_per_atom_in_ranges_from_the_fermi_level": {"−1.5 to 0 eV": 0.47, "−0.3 to 0 eV": 0.4, "0 to 0.3 eV": 0.4, "0 to 1.5 eV": 0.56}, "shares_at_the_fermi_level_percent": {"As 4p": 35, "Rh 4d": 31, "Mn 3d": 22, "As 4s": 7, "the rest": 5}, "states_at_the_fermi_level_per_eV_per_atom_of_its_element": {"Mn 3d": 0.34, "Rh 4d": 0.47, "As 4s": 0.051, "As 4p": 0.27}}, "structure": {"cell": {"a": 3.707, "b": 5.605, "c": 6.25}, "sites": [["Mn", "2a", 0, 0.2395, 0], ["Rh", "2a", 0, 0.7483, 0.084], ["As", "2a", 0, 0.0555, 0.3751], ["As", "2a", 0, 0.5359, 0.7092]], "relaxed_in": "r²SCAN", "starting_structure": "a calculated one from the Open Quantum Materials Database"}, "ground_state": {"method": "r²SCAN", "program": "our DFT code", "energy_above_hull_meV_per_atom": 56, "magnetic_order": "ferromagnetic"}, "notes_on_the_results": {"notes": ["Within 1.5 eV of the Fermi level the density of states, per eV and atom and averaged over about 0.1 eV, is highest (0.81) at +0.95 eV. It stays above half of that from +0.18 to +1.28 eV. Within 1.5 eV of the Fermi level it is lowest (0.37) at +1.30 eV."]}, "run_times": {"this_property": ["Our DFT code, r²SCAN single point with density of states (8 atoms, 420 k-points, 2,376-point k-mesh for the density of states, spin-polarised): 3.0 min on 16 vCPUs (Intel Xeon)."]}}